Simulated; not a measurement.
{"formula": "Li2Th(AsO4)2", "space_group": "P2_1/c", "property": "spin–orbit splittings at the band edges", "method": {"name": "r²SCAN with spin–orbit coupling", "program": "dft", "known_error": "In our tests on 11 semiconductors with no atom heavier than tellurium, r²SCAN's split-off energies were typically 5% under the measured ones (in Carrier and Wei, arXiv:cond-mat/0403409), while its gaps are usually too narrow, and its spin splittings have had only one test against measurement (Sakano et al., arXiv:1205.3005)."}, "notes": ["The bands, and so the gap, were made self-consistent with spin–orbit coupling, with no atom moved.", "The crystal has an inversion, which with time reversal keeps every level twofold, so no band's spins are split.", "The remaining notes are on the crystal's structure and ground state.", "The gap in r²SCAN is typically 20 to 30% too narrow, by our tests."], "structure": {"cell": {"a": 9.069, "b": 13.746, "c": 5.65, "beta": 106.06}, "sites": [["Li", "4e", 0.1047, 0.2473, 0.413], ["Li", "4e", 0.2354, 0.0652, 0.7108], ["Th", "4e", 0.3742, 0.6347, 0.5676], ["As", "4e", 0.1387, 0.6224, 0.9082], ["As", "4e", 0.3737, 0.1337, 0.2753], ["O", "4e", 0.047, 0.1473, 0.6373], ["O", "4e", 0.1867, 0.5485, 0.704], ["O", "4e", 0.2033, 0.1853, 0.2047], ["O", "4e", 0.2171, 0.5754, 0.192], ["O", "4e", 0.2298, 0.7254, 0.8497], ["O", "4e", 0.3965, 0.0549, 0.0526], ["O", "4e", 0.4225, 0.0916, 0.5669], ["O", "4e", 0.5096, 0.2149, 0.2369]], "relaxed_in": "r²SCAN", "starting_structure": "a measured one from the Crystallography Open Database"}, "values": {"r²SCAN_gap_without_the_coupling_eV": 5.04, "r²SCAN_gap_with_the_coupling_eV": 5.03, "valence_top_at": "Γ", "conduction_bottom_at": "Γ", "valence_spin_splitting_meV": 0, "valence_spin_splitting_coefficient_α_eV_Å": 0, "conduction_spin_splitting_meV": 0, "conduction_spin_splitting_coefficient_α_eV_Å": 0}, "ground_state": {"method": "r²SCAN", "program": "dft", "energy_above_hull_meV_per_atom": 1, "magnetic_order": "none"}, "notes_on_the_results": {"notes": ["Without the coupling, neither edge is a threefold level that lies clear of the other bands, so no split-off energy is given."]}, "run_times": {"this_property": ["r²SCAN+SOC single point with band energies (52 atoms, 16 k-points, with a search for the band edges over many further k-points): 73 s on 16 vCPUs (AMD EPYC)."]}}